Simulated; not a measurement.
{"formula": "Sc2CuAg", "space_group": "P4/mmm", "property": "plasma frequency and Fermi velocity", "method": {"name": "r²SCAN", "program": "The DFT code and BoltzTraP2 26.3.1", "known_error": "In our tests on 28 metals, its plasma frequencies missed the measured ones by 13% in the median and were mostly too high, most of all in the magnets Fe and FeSn, at 1.7 and 2.6 times the measured."}, "notes": ["BoltzTraP2 interpolated the bands from 654 irreducible k-points. The sums over the Fermi surface are at 300 K, without spin–orbit coupling. The plasma frequency is Drude's, unscreened. All electrons are taken to have one mean free path λ, which isn't calculated. Correlations that make electrons heavier are left out."], "caution": "The crystal's structure or ground state is in some doubt; see the notes after the results.", "structure": {"cell": {"a": 3.302, "c": 6.756}, "sites": [["Sc", "2g", 0, 0, 0.2326], ["Cu", "1c", 0.5, 0.5, 0], ["Ag", "1d", 0.5, 0.5, 0.5]], "relaxed_in": "r²SCAN", "starting_structure": "a calculated one from the Alexandria database"}, "values": {"plasma_frequency_eV": 4.92, "rms_fermi_velocity_1e5_m_per_s": 5.12, "resistivity_times_mean_free_path_1e-16_ohm_m2": 10.8, "lowest_plasma_frequency_eV": 4.86, "highest_plasma_frequency_eV": 5.03, "resistivity_times_mean_free_path_along_best_axis_1e-16_ohm_m2": 10.7, "resistivity_times_mean_free_path_along_worst_axis_1e-16_ohm_m2": 10.9}, "ground_state": {"method": "r²SCAN", "program": "dft", "energy_above_hull_meV_per_atom": 1, "magnetic_order": "none"}, "notes_on_the_results": {"notes": ["The plasma frequency is 4.86 eV in the ab plane and 5.03 along c, with a root mean square of 4.92. On their own k-mesh, these sums have 0.65 states per eV and atom at the Fermi level.", "The resistivity times λ is 10.7 × 10⁻¹⁶ Ω m² in the ab plane and 10.9 along c, with a harmonic mean of 10.8.", "The remaining notes are on the crystal's structure and ground state.", "Learned potentials relaxed some other structures of this formula and put them higher, and DFT didn't calculate them, so one may still be lower."]}, "run_times": {"this_property": ["r²SCAN single point with band energies, 5 runs (4 atoms, 576 k-points): from 7 s (bands at 105 k-points) to 16 s (bands at 654 k-points) on 4 vCPUs (AMD EPYC), summing to 66 s.", "BoltzTraP2, band interpolation and Boltzmann transport, 3 runs (4 atoms, 4 bands): from 12 s (105 irreducible k-points) to 16 s (654 irreducible k-points) on 4 vCPUs (AMD EPYC), summing to 42 s.", "Together these used 7.2 vCPU-minutes."]}}